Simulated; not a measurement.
{"material": "amorphous Ge₁₆Ag₁₃Te₇₁", "nominal_atomic_percent": {"Ag": 13.0, "Ge": 16.0, "Te": 71.0}, "how_its_cells_were_made": "The learned potential PET-MAD-S 1.6 cooled 6 melts of about 100 atoms (starting temperature 900 to 1000 K) at 6.9 to 7.6 K/ps, under 1 GPa and with its pressure corrected to DFT's, to 45% of their starting temperature, and then to 300 K in a few ps. VASP, in r²SCAN+rVV10 without spin, then relaxed each glass's atoms and volume at 0 K. The melts were cooled under a load, which was chosen to bring six trial glasses near their measured densities. So fast a quench leaves more disorder than a real glass has, and the composition may really crystallise or unmix.", "cell": "Number 2 of 6. One cell's values scatter about the glass's.", "atoms_in_the_cell": {"Ag": 14, "Ge": 16, "Te": 73}, "structure": {"method": "A learned potential's quench, last relaxed in r²SCAN+rVV10 by our DFT code.", "cubic_cell_side_angstrom": 14.817, "positions_angstrom": {"Ag": [[10.17, 1.03, 13.36], [8.97, 2.97, 11.61], [9.2, 7.24, 5.12], [11.95, 6.28, 4.09], [14.47, 6.56, 14.06], [3.74, 8.34, 11.21], [6.56, 13.88, 3.59], [12.83, 1.72, 14.55], [6.33, 7.27, 7.08], [1.89, 0.12, 12.82], [9.45, 0.02, 4.71], [3.45, 3.88, 9.77], [9.54, 9.03, 12.98], [1.84, 6.51, 1.06]], "Ge": [[13.01, 0.66, 11.15], [14.51, 3.66, 6.34], [5.39, 13.41, 9.98], [6.32, 6.51, 14.02], [2.01, 6.43, 8.14], [6.26, 9.59, 3.94], [7.6, 12.2, 13.4], [6.76, 1.68, 6.3], [14.13, 12.9, 8.36], [10.78, 4.65, 8.0], [3.48, 6.36, 4.32], [4.7, 9.37, 6.33], [0.17, 8.56, 1.25], [8.81, 10.87, 2.11], [13.2, 13.75, 4.67], [14.45, 6.35, 9.84]], "Te": [[0.93, 14.19, 4.6], [8.18, 14.59, 7.41], [10.05, 12.15, 4.08], [12.34, 8.97, 0.72], [9.39, 2.53, 8.84], [4.43, 0.15, 1.85], [12.26, 13.17, 2.31], [5.71, 5.3, 5.15], [4.8, 13.32, 12.75], [8.24, 0.02, 0.2], [3.02, 12.49, 8.97], [0.69, 9.65, 8.47], [4.67, 1.27, 9.67], [0.69, 1.09, 10.52], [7.27, 2.46, 13.83], [2.28, 3.95, 7.15], [10.16, 6.83, 9.38], [2.23, 6.45, 13.01], [5.94, 13.11, 6.3], [12.15, 9.0, 3.49], [8.72, 13.8, 11.58], [8.78, 8.56, 7.5], [1.77, 9.96, 14.51], [7.36, 10.01, 11.57], [5.38, 4.68, 12.34], [12.47, 14.03, 13.26], [6.3, 11.61, 2.03], [10.85, 1.37, 1.87], [13.45, 4.38, 0.72], [4.44, 10.09, 8.96], [11.92, 1.04, 5.66], [7.4, 1.67, 3.79], [14.38, 6.24, 5.46], [2.88, 10.74, 2.67], [12.18, 9.28, 12.13], [5.37, 8.92, 13.43], [4.47, 6.53, 9.21], [0.77, 0.18, 7.29], [0.1, 10.04, 3.45], [11.86, 11.57, 10.2], [4.76, 1.27, 12.75], [7.87, 10.95, 5.8], [13.19, 8.16, 8.17], [1.13, 9.43, 11.3], [3.4, 11.55, 5.38], [6.06, 5.65, 1.67], [1.24, 5.12, 3.45], [0.16, 0.82, 1.7], [11.04, 5.84, 1.45], [3.4, 4.01, 0.73], [11.85, 2.84, 12.06], [8.9, 6.35, 13.41], [7.81, 5.64, 10.9], [0.97, 2.64, 14.28], [8.35, 8.31, 2.67], [10.04, 11.25, 14.69], [1.03, 12.28, 11.55], [2.02, 13.81, 0.61], [9.23, 3.74, 1.66], [3.35, 2.39, 2.97], [7.15, 3.84, 7.72], [4.19, 7.94, 2.21], [2.38, 8.08, 5.94], [1.37, 4.15, 11.63], [4.31, 0.89, 6.71], [9.09, 11.71, 9.72], [11.83, 14.37, 9.06], [13.28, 4.04, 8.76], [12.86, 2.63, 3.5], [12.59, 6.51, 12.04], [14.53, 11.99, 14.06], [10.19, 4.7, 5.47], [12.82, 11.79, 6.3]]}}, "density": {"method": "The volume that VASP's r²SCAN+rVV10 gave after the learned potential's quench.", "known_error": "It was about 4% under the measured density in 32 chalcogenide glasses and films.", "g_per_cm3": 6.12}, "thermal_conductivity": {"method": "Calculated by the harmonic theory of Allen and Feldman, in r²SCAN+rVV10 without spin, by our plane-wave PAW DFT code. That relaxed the cell's atoms again at its volume, to 0.003 eV/Å, and found its force constants by perturbation theory, at 420 eV and Γ. They were interpolated to 4×4×4 wavevectors. The long-ranged forces of the Born charges are left out in this cell, where the filled and empty levels at that k-point, which may be a defect's, lie within 0.5 eV, and the levels there are smeared by 0.05 eV. A mode's diffusivity sums its couplings to the others by the heat flux, and we gave that sum's delta function a Gaussian's standard deviation of 0.27 meV, which is four spacings of the lower half of the modes. The modes have Bose–Einstein statistics, and the structure is frozen at every temperature. Anharmonicity, the long free paths of sound waves, any electrons' heat and a film's interfaces are left out.", "known_error": "It usually reads low, and it failed its check on changes. For about 35 chalcogenide glasses and films at room temperature, it gave a median of about 0.75 of the measured value, and 0.6 to 1.15 for eight in ten. Most bulk selenides read about 0.7, as did Ge₂Sb₂Te₅, the best-measured film, while one laboratory's films and two Te-rich glasses mostly read high. It followed the changes among bulk Ge–Ga–Se glasses, but among like tellurides it did worse than assuming none. Other temperatures are unchecked, and many such glasses soften or crystallise below 600 K.", "cautions": ["Some of these results are doubtful; see the notes after them."], "at_300_k_w_per_m_k": 0.158, "along_x_y_and_z_at_300_k_w_per_m_k": [0.151, 0.155, 0.166], "by_temperature_w_per_m_k": {"100 K": 0.149, "150 K": 0.154, "200 K": 0.156, "250 K": 0.157, "300 K": 0.158, "400 K": 0.158, "500 K": 0.158, "600 K": 0.158}, "notes_on_the_results": {"cautions": ["In this cell, some interpolated modes away from Γ are imaginary, and are left out.", "In this cell, halving or doubling the Gaussian changes the value at 100 K by 11%."]}}, "run_times": ["r²SCAN+rVV10 relaxation, perturbation theory and Allen–Feldman sums in our DFT code (103 atoms): 4,791 s on 16 vCPUs (AMD EPYC)."]}